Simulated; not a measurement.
{"formula": "Ca2CuIn6Sn2", "space_group": "P4/mmm", "property": "plasma frequency and Fermi velocity", "method": {"name": "r²SCAN", "program": "The DFT code and BoltzTraP2 26.3.1", "known_error": "In our tests on 28 metals, its plasma frequencies missed the measured ones by 13% in the median and were mostly too high, most of all in the magnets Fe and FeSn, at 1.7 and 2.6 times the measured."}, "notes": ["BoltzTraP2 interpolated the bands from 3318 irreducible k-points. The sums over the Fermi surface are at 300 K, without spin–orbit coupling. The plasma frequency is Drude's, unscreened. All electrons are taken to have one mean free path λ, which isn't calculated. Correlations that make electrons heavier are left out.", "The remaining notes are on the crystal's structure and ground state.", "r²SCAN puts grey tin, the reference for Sn, about 0.1 eV per atom too far below white tin, the metal (against the real difference in Mehl et al., arXiv:2010.07168). So a metal's formation energy can be about 0.1 eV too high for each Sn atom, as our fit to measured intermetallics also finds, with a wide scatter. That changes its energy above the hull only where elemental Sn is a competing phase."], "values": {"plasma_frequency_eV": 5.92, "rms_fermi_velocity_1e5_m_per_s": 8.79, "resistivity_times_mean_free_path_1e-16_ohm_m2": 13.1, "lowest_plasma_frequency_eV": 5.91, "highest_plasma_frequency_eV": 5.93, "resistivity_times_mean_free_path_along_best_axis_1e-16_ohm_m2": 12.8, "resistivity_times_mean_free_path_along_worst_axis_1e-16_ohm_m2": 13.3}, "structure": {"cell": {"a": 4.629, "c": 12.671}, "sites": [["Ca", "2g", 0, 0, 0.3073], ["Cu", "1a", 0, 0, 0], ["In", "2e", 0, 0.5, 0.5], ["In", "4i", 0, 0.5, 0.1191], ["Sn", "2h", 0.5, 0.5, 0.304]], "relaxed_in": "r²SCAN", "starting_structure": "a calculated one, made by putting other elements into a structure from the Materials Project or the Crystallography Open Database and relaxing it with the learned potential PET-OMat"}, "ground_state": {"method": "r²SCAN", "program": "dft", "energy_above_hull_meV_per_atom": 37, "magnetic_order": "none"}, "notes_on_the_results": {"notes": ["The plasma frequency is 5.93 eV in the ab plane and 5.91 along c, with a root mean square of 5.92. On their own k-mesh, these sums have 0.43 states per eV and atom at the Fermi level.", "The resistivity times λ is 13.3 × 10⁻¹⁶ Ω m² in the ab plane and 12.8 along c, with a harmonic mean of 13.1."]}, "run_times": {"this_property": ["r²SCAN single point with band energies (11 atoms, 243 k-points, bands at 40 k-points): 22 s on 4 vCPUs (AMD EPYC).", "r²SCAN single point with band energies, 11 runs (11 atoms, 243 k-points): from 12 s (bands at 192 k-points) to 51 s (bands at 1,659 k-points) on 16 vCPUs (AMD EPYC), summing to 4.9 min.", "BoltzTraP2, band interpolation and Boltzmann transport, 5 runs (11 atoms, 6 bands): from 8 s (40 irreducible k-points) to 27 s (1,245 irreducible k-points) on 4 vCPUs (AMD EPYC), summing to 72 s.", "BoltzTraP2, band interpolation and Boltzmann transport (11 atoms, 6 bands, 3,318 irreducible k-points): 74 s on 32 vCPUs (AMD EPYC).", "Together these used 2.1 vCPU-hours."]}}